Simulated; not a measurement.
{"formula": "Bi4GeS7", "space_group": "Cm", "property": "effective masses", "method": {"name": "r²SCAN+rVV10 without spin–orbit coupling or phonons, as the bare bands' conductivity masses, averaged over each edge's carriers at 300 K", "program": "The DFT code and BoltzTraP2 26.3.1", "known_error": "In our tests on two lead chalcogenides, of whose gaps spin–orbit coupling takes much, masses without it were about four times the measured ones or more."}, "notes": ["A carrier's mass is the harmonic mean over directions.", "The distance to the next band is the least at one k-point, among the states within 0.1 eV of the edge.", "Coordinates of k are in the reciprocal axes of the conventional cell.", "The remaining notes are on the crystal's structure and ground state.", "The ground state's two gaps alone don't show whether spin–orbit coupling has inverted the bands.", "Without spin–orbit coupling, the gap in r²SCAN+rVV10 of a compound of Pb, Bi or Po can be far wider than the real one, as it is in PbTe and Bi₂Te₃.", "With spin–orbit coupling a gap in r²SCAN+rVV10 is usually too narrow, unless the bands are inverted, so it needn't be nearer the real one than the gap without."], "caution": "Some of these results are doubtful; see the notes after them.", "structure": {"cell": {"a": 12.954, "b": 3.948, "c": 11.982, "beta": 105.05}, "sites": [["Bi", "2a", 0, 0, 0], ["Bi", "2a", 0.1419, 0, 0.426], ["Bi", "2a", 0.3061, 0, 0.1527], ["Bi", "2a", 0.6611, 0, 0.7484], ["Ge", "2a", 0.8962, 0, 0.5712], ["S", "2a", 0.0243, 0, 0.7722], ["S", "2a", 0.2789, 0, 0.6389], ["S", "2a", 0.3456, 0, 0.9436], ["S", "2a", 0.5272, 0, 0.5316], ["S", "2a", 0.662, 0, 0.0276], ["S", "2a", 0.7525, 0, 0.3532], ["S", "2a", 0.9615, 0, 0.2131]], "relaxed_in": "r²SCAN+rVV10", "starting_structure": "a calculated one from the Alexandria database"}, "values": {"electron_mass_mₑ": 0.27, "electron_masses_by_direction_mₑ": {"along b": 0.16, "at 2° from a": 0.23, "at 2° from the normal to the ab plane": 1.8}, "electron_density_of_states_mass_mₑ": 0.35, "effective_density_of_conduction_states_at_300_K_per_cm3": 5.2e+18, "conduction_bottom_at": "zone-boundary point k = (1, 0, 0)", "distance_to_the_next_conduction_band_eV": 0.12, "hole_mass_mₑ": 0.93, "hole_masses_by_direction_mₑ": {"along b": 0.77, "along a": 0.87, "normal to the ab plane": 1.3}, "hole_density_of_states_mass_mₑ": 1.6, "effective_density_of_valence_states_at_300_K_per_cm3": 5.1e+19, "valence_top_at": "zone-boundary point k = (1, 0, 0)", "distance_to_the_next_valence_band_eV": 0.37}, "ground_state": {"method": "r²SCAN+rVV10", "program": "dft", "energy_above_hull_meV_per_atom": 49, "magnetic_order": "none"}, "notes_on_the_results": {"notes": ["Spin–orbit coupling, which is left out, takes much of HSE06's gap, so the real masses may be far from these, and even several times lighter.", "The remaining notes are on the crystal's structure and ground state.", "The crystal's relaxation moved far from the starting structure.", "The crystal's strongest bonds, judged by their lengths, formed layers before its relaxation, and now form a three-dimensional network."]}, "run_times": {"this_property": ["r²SCAN+rVV10 single point with band energies, 6 runs (12 atoms, 36 k-points): from 11 s (bands at 64 k-points) to 25 s (bands at 320 k-points) on 16 vCPUs (AMD EPYC), summing to 1.9 min.", "BoltzTraP2, band interpolation and Boltzmann transport (12 atoms, 4 bands, 627 irreducible k-points): 41 s on 4 vCPUs (AMD EPYC).", "Together these used 34 vCPU-minutes."]}}